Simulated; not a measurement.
{"formula": "Ag2NiCl6", "space_group": "Pnnm", "property": "band gap", "method": {"name": "HSE06, without phonons or spin–orbit coupling", "program": "dft", "known_error": "In our tests on 44 magnetic insulators of 3d metals, HSE06 missed the measured gap, mostly an edge of absorption, by 0.7 eV on average, and was usually too wide."}, "notes": ["HSE06 can hold up moments and open a false gap in a compound that is really a metal, as many with one d electron or a mixed valence are.", "Coordinates of k are in the reciprocal axes of the conventional cell.", "The remaining notes are on the crystal's structure and ground state.", "r²SCAN+U can choose the wrong magnetic order, or give one to a crystal that really has none."], "caution": "The crystal's structure or ground state is in some doubt; see the notes after the results.", "values": {"band_gap_eV": 0.48, "gap_type": "indirect", "valence_top_at": "zone-boundary point k = (0.5, 0, 0.5)", "conduction_bottom_at": "zone-boundary point k = (0.5, 0.5, 0)", "least_direct_gap_eV": 0.73, "least_direct_gap_at": "zone-boundary point k = (0.5, 0.5, 0)", "sizes_of_the_largest_moments_within_atomic_spheres_μB": {"Ni": 1.68, "Ag": 0.36, "Cl": 0.14}}, "structure": {"cell": {"a": 5.964, "b": 6.255, "c": 10.924}, "sites": [["Ag", "4e", 0, 0, 0.1734], ["Ni", "2c", 0, 0.5, 0], ["Cl", "4g", 0.2347, 0.1992, 0], ["Cl", "8h", 0.2249, 0.6747, 0.1606]], "relaxed_in": "r²SCAN+U (U = 2.4 eV on Ni)", "starting_structure": "a calculated one from the Open Quantum Materials Database"}, "ground_state": {"method": "r²SCAN+U", "program": "dft", "energy_above_hull_meV_per_atom": 41, "band_gap_eV": 0.0, "magnetic_order": "antiferromagnetic"}, "notes_on_the_results": {"notes": ["The remaining notes are on the crystal's structure and ground state.", "The crystal comes out as a metal with its U, which suits insulators: a U favours moments, and an order of charges or orbitals that would open a gap can be missed."]}, "run_times": {"this_property": ["HSE06 single point with band energies, 5 runs (18 atoms, 75 k-points, spin-polarised): from 57 s (bands at 12 k-points) to 2.8 min (bands at 13 k-points) on 32 vCPUs, summing to 9.9 min.", "PBEsol+U single point, 2 runs (18 atoms, 8 k-points, spin-polarised): 7 to 26 s each on 4 vCPUs (AMD EPYC).", "PBEsol+U search for the lowest filling of the orbitals (18 atoms, 8 k-points, spin-polarised, light settings): 84 s on 4 vCPUs (AMD EPYC).", "Together these used 5.4 vCPU-hours."]}}